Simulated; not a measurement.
{"material": "amorphous SiO₂/largely crystalline HfO₂ with an oxide layer of 50% Mg and 50% V, at 3.6×10¹⁴ cations/cm²", "family": "thinner and thicker dipole layers between amorphous silica and largely crystalline hafnia", "design": {"dopant": "V", "codopant": "Mg", "share": 50, "cations": 4}, "added_cations_1e14_per_cm2": {"Mg": 1.81, "V": 1.81}, "method": "Learned potentials made this structure. NEP89 quenched the two films, and PET-MAD relaxed them, and then, with every mass set to 25 u, melted the middle of the stack at 5000 K, held it at 3200 K for 4.5 ps, cooled it to 1400 K in 9 ps and then to 100 K, and relaxed it. r²SCAN at 500 eV (PAW, Γ point, dipole correction) then relaxed it for up to 12 steps, towards 0.12 eV/Å. Atoms tagged 0 stayed where the potentials put them, and those tagged 2 moved as one body. The undoped stacks' and crystalline oxides' values were calculated beforehand in the DFT code, with the same PAW files. A threshold shift is the vacuum step of a blank, which is the same stack with a layer of HfO₂, less this stack's. The blank's layer has as many cations as this one. What HSE06 adds to the blank is taken from a blank with eight. No cell was tested for whether bonds still join the silica to the hafnia.", "check_against_measurements": "At this dose the method failed its check. With La, Al and Y, mean shifts from the blank were 0.165 V off, where predicting no shift gives 0.166, though the three came out in the measured order. From the stack with no layer, which wasn't the check's zero, they were 0.05 V off. The measured values were interpolated or scaled from other doses, and the other elements and quantities are unchecked at this one. Measured with Mg alone, in other stacks: −0.2 V (Ritzenthaler et al., ICICDT 2015) and −0.5 V (Sato et al., VLSI Symposium 2008), both at unknown doses. No measured shift was compared for V.", "limits": "There is no silicon channel, gate metal or fixed charge, and the layer was put at the interface by hand. The potentials have no explicit long-range electrostatics. PET-MAD's energies favour large dipoles more than r²SCAN's do, so it probably exaggerates differences between layers. The slab's free faces can set its gap. The melt's height is fixed by an assumed volume for each oxide, which the added thickness mostly repeats.", "note": "This is one small glass. Its step scatters from glass to glass by 0.6 to 1.2 V, depending on the layer, so only the mean of many is a prediction. A state's shares are as the DFT code divides it among the atoms, and another division would give other shares.", "zero_of_the_shifts": "The blank only adds HfO₂ to HfO₂, which should shift nothing, yet its vacuum step lies 0.21 ± 0.05 V from that of the stack with no layer, for an unknown cause. So the zero of these shifts is unsure by about that much, and those from the blank were mostly more negative than the measured ones. This layer's mean shift is negative from the blank and positive from the stack with no layer, so the calculation doesn't show which way it moves a threshold.", "threshold_shift_of_all_cells_V": {"mean": -0.188, "standard_error": 0.069, "cells": 125, "mean_from_the_stack_with_no_layer": 0.022}, "r2SCAN": {"vacuum_step_hafnia_less_silica_eV": -1.877, "slab_gap_eV": 2.312, "highest_filled_state_shares": {"O": 0.95, "Si": 0.03, "Hf": 0.01, "Mg": 0.01, "V": 0.0}, "lowest_empty_state_shares": {"O": 0.27, "Si": 0.0, "Hf": 0.03, "Mg": 0.0, "V": 0.7}, "threshold_shift_V": 0.502, "largest_force_left_eV_per_angstrom": 0.051, "dopants": {"Mg": {"effective_coordination_number": 3.35, "oxygen_bond_angstrom": 1.978, "share_of_its_oxygens_on_Si": 0.43, "share_of_its_oxygens_on_Hf": 0.57}, "V": {"effective_coordination_number": 3.96, "oxygen_bond_angstrom": 1.737, "share_of_its_oxygens_on_Si": 0.0, "share_of_its_oxygens_on_Hf": 0.88}}, "Si_O_Si_bridges": 45, "oxygens_on_one_Si": 6, "O_O_bonds": 0}, "structure_from_the_learned_potentials": {"cell_angstrom": [10.5, 10.5, 28.0], "elements": "O O O O Si O Si O O O O O Si O O Si Si Si O Si Si O O O Si O Si O O Si O O O Si O O O O O Si Si O O Si O O O O O Si Si O O O O O O Si Si O Si O O O Si Si O O Si O O Si O Hf Hf O O O O O O O O O O O O Hf O O Hf Hf O O O Hf Hf O O Hf O Hf Hf O Hf Hf Hf Hf O O Hf O Hf O O O O O O O O O O Hf O O O O Hf Hf Hf Hf O O O O Hf O Hf O O Hf O O O Mg V O O O V O O O Mg", "tags": "01001111001000010100011011110001001000001110110010001011111100011010110121211222221112211222122211121112112111222212111121112122211212222221211111111111111", "positions_angstrom": [[7.958, 3.794, 7.819], [6.046, 8.204, 10.147], [5.118, 6.359, 5.519], [9.864, 5.05, 6.268], [3.092, 9.19, 9.806], [8.939, 2.803, 10.895], [3.648, 4.351, 11.035], [6.699, 9.787, 12.659], [9.252, 0.925, 7.97], [0.346, 1.408, 5.837], [4.304, 3.268, 11.993], [6.62, 9.999, 7.833], [1.799, 3.466, 8.781], [5.679, 4.941, 7.607], [5.818, 0.955, 5.66], [1.125, 8.762, 11.739], [1.825, 1.175, 6.515], [6.523, 8.28, 13.306], [1.164, 7.209, 6.726], [4.845, 2.131, 6.21], [5.746, 4.946, 5.975], [6.512, 3.484, 9.891], [6.807, 1.99, 12.095], [1.703, 10.051, 6.52], [10.407, 2.079, 10.858], [5.215, 7.65, 12.553], [8.417, 6.035, 12.121], [7.487, 4.675, 12.037], [5.318, 7.782, 7.848], [0.31, 5.913, 7.3], [3.46, 8.271, 6.174], [2.187, 4.81, 11.641], [8.858, 8.914, 8.999], [5.643, 9.071, 8.782], [2.256, 9.776, 11.059], [2.117, 8.838, 8.599], [7.311, 4.863, 5.51], [4.976, 3.59, 5.458], [1.847, 2.175, 7.803], [2.095, 8.552, 7.0], [9.542, 7.545, 9.612], [0.356, 9.7, 12.786], [7.801, 0.265, 10.444], [9.296, 1.217, 6.341], [9.679, 5.615, 13.077], [3.225, 3.812, 9.506], [4.357, 10.012, 9.1], [9.771, 6.56, 8.325], [8.718, 6.555, 10.617], [6.4, 3.652, 8.291], [5.002, 7.804, 6.248], [8.697, 2.614, 5.764], [0.245, 8.136, 10.508], [8.28, 0.032, 5.791], [10.278, 0.58, 10.206], [8.832, 0.69, 13.062], [4.737, 5.628, 10.873], [9.011, 0.021, 9.332], [7.591, 0.487, 12.062], [3.565, 7.772, 10.387], [6.719, 10.214, 6.195], [3.318, 1.574, 5.937], [5.481, 2.404, 7.72], [0.492, 1.866, 12.361], [10.45, 0.659, 13.355], [8.514, 4.124, 6.322], [0.772, 3.058, 9.956], [6.064, 8.851, 5.571], [7.432, 3.28, 11.199], [7.73, 7.264, 12.898], [1.253, 4.799, 8.032], [4.948, 7.235, 10.995], [6.246, 2.505, 20.718], [8.746, 9.39, 18.35], [7.711, 2.502, 22.111], [7.441, 4.435, 15.833], [10.164, 4.296, 18.857], [0.993, 6.005, 20.721], [0.994, 9.509, 20.718], [0.996, 2.508, 20.728], [8.969, 9.518, 20.52], [3.757, 7.759, 22.477], [7.153, 9.927, 17.306], [10.143, 2.64, 16.875], [3.296, 5.661, 13.914], [6.563, 4.25, 22.54], [3.72, 9.519, 20.521], [0.84, 0.817, 16.864], [1.985, 9.596, 16.816], [3.756, 4.257, 22.488], [5.133, 7.753, 21.011], [7.716, 6.002, 22.11], [2.35, 4.277, 18.628], [1.318, 7.758, 22.53], [8.972, 2.506, 20.528], [5.127, 0.755, 21.01], [1.328, 5.618, 13.156], [4.694, 9.736, 16.866], [7.701, 7.536, 17.942], [10.377, 0.758, 21.013], [4.821, 0.886, 18.785], [5.999, 8.141, 16.845], [3.383, 9.601, 18.364], [6.569, 7.753, 22.536], [3.809, 5.934, 18.407], [5.828, 0.977, 16.705], [7.716, 9.506, 22.107], [3.497, 2.566, 18.407], [9.81, 0.753, 18.721], [2.196, 2.44, 16.717], [2.466, 6.005, 22.107], [6.243, 9.504, 20.721], [2.464, 2.506, 22.115], [9.003, 4.257, 22.484], [9.996, 9.433, 16.843], [1.312, 0.755, 22.539], [2.238, 0.816, 18.599], [2.845, 5.378, 16.61], [2.371, 7.588, 18.336], [4.886, 4.229, 18.975], [9.003, 0.754, 22.485], [10.116, 7.757, 18.871], [1.494, 7.263, 15.227], [8.922, 6.01, 18.443], [6.56, 0.755, 22.536], [0.764, 4.541, 14.925], [3.754, 0.758, 22.483], [1.315, 4.259, 22.542], [10.381, 7.758, 21.008], [8.896, 2.644, 18.423], [0.849, 7.919, 17.056], [10.38, 4.254, 21.016], [7.609, 4.446, 18.453], [8.97, 6.008, 20.524], [9.008, 7.759, 22.477], [3.723, 6.003, 20.524], [2.465, 9.51, 22.105], [3.721, 2.51, 20.529], [5.128, 4.251, 21.015], [10.114, 5.999, 16.805], [6.244, 6.001, 20.725], [1.09, 4.13, 16.935], [4.901, 7.787, 18.788], [7.298, 2.172, 17.44], [0.414, 0.829, 14.877], [5.154, 2.205, 13.261], [3.054, 6.519, 15.316], [6.531, 8.294, 14.914], [5.612, 5.782, 17.135], [4.249, 7.496, 15.894], [6.36, 4.192, 17.113], [1.594, 7.465, 12.543], [5.616, 1.259, 14.837], [4.989, 2.981, 16.859], [9.338, 5.049, 15.037]]}, "structure_after_r2SCAN": {"cell_angstrom": [10.5, 10.5, 28.0], "elements": "O O O O Si O Si O O O O O Si O O Si Si Si O Si Si O O O Si O Si O O Si O O O Si O O O O O Si Si O O Si O O O O O Si Si O O O O O O Si Si O Si O O O Si Si O O Si O O Si O Hf Hf O O O O O O O O O O O O Hf O O Hf Hf O O O Hf Hf O O Hf O Hf Hf O Hf Hf Hf Hf O O Hf O Hf O O O O O O O O O O Hf O O O O Hf Hf Hf Hf O O O O Hf O Hf O O Hf O O O Mg V O O O V O O O Mg", "tags": "01001111001000010100011011110001001000001110110010001011111100011010110121211222221112211222122211121112112111222212111121112122211212222221211111111111111", "positions_angstrom": [[7.958, 3.794, 7.819], [6.06, 8.226, 10.141], [5.118, 6.359, 5.519], [9.864, 5.05, 6.268], [3.077, 9.232, 9.799], [8.914, 2.865, 10.832], [3.644, 4.449, 10.917], [6.651, 9.852, 12.544], [9.252, 0.925, 7.97], [0.346, 1.408, 5.837], [4.226, 3.379, 11.917], [6.62, 9.999, 7.833], [1.799, 3.466, 8.781], [5.679, 4.941, 7.607], [5.818, 0.955, 5.66], [1.073, 8.884, 11.704], [1.825, 1.175, 6.515], [6.535, 8.364, 13.22], [1.164, 7.209, 6.726], [4.845, 2.131, 6.21], [5.746, 4.946, 5.975], [6.479, 3.538, 9.884], [6.775, 2.06, 12.03], [1.703, 10.051, 6.52], [10.364, 2.115, 10.801], [5.228, 7.669, 12.537], [8.368, 6.095, 12.031], [7.459, 4.723, 12.023], [5.318, 7.782, 7.848], [0.31, 5.913, 7.3], [3.46, 8.271, 6.174], [2.184, 4.979, 11.444], [8.858, 8.914, 8.999], [5.643, 9.071, 8.782], [2.183, 9.876, 10.979], [2.117, 8.838, 8.599], [7.311, 4.863, 5.51], [4.976, 3.59, 5.458], [1.847, 2.175, 7.803], [2.095, 8.552, 7.0], [9.514, 7.549, 9.592], [0.343, 9.809, 12.797], [7.752, 0.323, 10.373], [9.296, 1.217, 6.341], [9.694, 5.719, 12.891], [3.25, 3.822, 9.428], [4.357, 10.012, 9.1], [9.771, 6.56, 8.325], [8.597, 6.58, 10.517], [6.4, 3.652, 8.291], [5.002, 7.804, 6.248], [8.697, 2.614, 5.764], [0.167, 8.151, 10.55], [8.28, 0.032, 5.791], [10.232, 0.594, 10.21], [8.787, 0.767, 12.976], [4.761, 5.689, 10.762], [8.984, 0.025, 9.313], [7.541, 0.563, 11.985], [3.555, 7.851, 10.443], [6.719, 10.214, 6.195], [3.318, 1.574, 5.937], [5.481, 2.404, 7.72], [0.466, 1.96, 12.294], [10.398, 0.786, 13.289], [8.514, 4.124, 6.322], [0.764, 3.079, 9.935], [6.064, 8.851, 5.571], [7.418, 3.342, 11.165], [7.742, 7.331, 12.85], [1.253, 4.799, 8.032], [4.952, 7.281, 10.974], [6.181, 2.988, 20.493], [8.689, 9.837, 18.14], [7.646, 2.985, 21.885], [7.35, 4.811, 15.588], [10.122, 4.772, 18.644], [0.928, 6.488, 20.496], [0.929, 9.992, 20.492], [0.931, 2.991, 20.502], [8.904, 10.001, 20.295], [3.692, 8.242, 22.252], [7.092, 10.356, 17.115], [10.038, 3.133, 16.641], [3.246, 5.909, 13.794], [6.498, 4.733, 22.315], [3.656, 10.002, 20.296], [0.752, 1.273, 16.74], [1.902, 10.063, 16.637], [3.691, 4.74, 22.262], [5.068, 8.236, 20.786], [7.651, 6.485, 21.884], [2.31, 4.738, 18.461], [1.254, 8.24, 22.304], [8.907, 2.989, 20.303], [5.062, 1.238, 20.785], [1.322, 5.756, 12.967], [4.623, 10.148, 16.677], [7.634, 8.001, 17.796], [10.312, 1.241, 20.787], [4.763, 1.359, 18.577], [5.939, 8.552, 16.68], [3.308, 10.038, 18.156], [6.504, 8.236, 22.311], [3.757, 6.392, 18.191], [5.786, 1.38, 16.568], [7.651, 9.99, 21.881], [3.438, 3.025, 18.196], [9.762, 1.23, 18.488], [2.098, 2.894, 16.567], [2.401, 6.488, 21.881], [6.178, 9.987, 20.496], [2.399, 2.989, 21.89], [8.938, 4.74, 22.259], [9.912, 9.853, 16.636], [1.247, 1.238, 22.314], [2.181, 1.267, 18.423], [2.767, 5.845, 16.443], [2.318, 8.05, 18.127], [4.85, 4.686, 18.737], [8.938, 1.237, 22.26], [10.071, 8.219, 18.652], [1.455, 7.7, 15.054], [8.865, 6.482, 18.224], [6.495, 1.238, 22.31], [0.761, 4.896, 14.792], [3.689, 1.241, 22.258], [1.25, 4.742, 22.316], [10.316, 8.241, 20.783], [8.823, 3.134, 18.203], [0.796, 8.378, 16.838], [10.315, 4.737, 20.79], [7.575, 4.925, 18.191], [8.905, 6.491, 20.299], [8.943, 8.242, 22.252], [3.658, 6.486, 20.299], [2.4, 9.993, 21.88], [3.656, 2.993, 20.304], [5.063, 4.734, 20.79], [10.04, 6.432, 16.578], [6.18, 6.484, 20.5], [1.025, 4.598, 16.801], [4.838, 8.238, 18.583], [7.205, 2.644, 17.278], [0.331, 1.128, 14.78], [5.126, 2.377, 13.152], [2.993, 6.928, 15.093], [6.597, 8.493, 14.814], [5.57, 6.228, 16.917], [4.196, 7.909, 15.664], [6.279, 4.617, 16.873], [1.639, 7.618, 12.485], [5.643, 1.504, 14.7], [4.909, 3.421, 16.611], [9.306, 5.345, 14.878]]}, "run_times": ["melt and quench of 2 cells with the learned potential PET-MAD, 64 runs (155 atoms): 1,816 to 5,618 s each on 4 vCPUs (AMD EPYC, Intel Xeon).", "r²SCAN relaxation, 128 runs (155 atoms): 90 to 798 s each on 16 vCPUs (AMD EPYC, Intel Xeon).", "HSE06 single point, 4 runs (155 atoms): 434 to 780 s each on 16 vCPUs (AMD EPYC)."]}